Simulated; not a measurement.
{"formula": "Ca4BiPO", "space_group": "I4mm", "property": "surface energy and band edges", "of": {"face": "(1 0 3)", "terminations": ["half a plane of Ca, with Ca at 0.20 Å and BiO at 1.46 Å beneath it as cut", "half a plane of Ca, with Ca at 0.12 Å and P at 1.43 Å beneath it as cut"]}, "method": {"name": "r²SCAN on a slab", "program": "dft"}, "notes": ["The cut leaves half of one plane on each side, and a face that ends in a whole plane can have very different values.", "The slab's two sides differ, so its energy and stress are their means, and any pair of numbers is in the order of the terminations.", "The slab is bare and stoichiometric. A learned potential (PET-OMat) chose its cut.", "The values leave out spin–orbit coupling.", "The remaining notes are on the crystal's structure and ground state.", "Without spin–orbit coupling, the gap in r²SCAN of a compound of Pb, Bi or Po can be far wider than the real one, as it is in PbTe and Bi₂Te₃.", "With spin–orbit coupling a gap in r²SCAN is usually too narrow, so it needn't be nearer the real one than the gap without."], "caution": "Some of these results are doubtful; see the notes after them.", "structure": {"cell": {"a": 4.585, "c": 16.238}, "sites": [["Ca", "2a", 0, 0, 0], ["Ca", "2a", 0, 0, 0.3528], ["Ca", "4b", 0, 0.5, 0.1549], ["Bi", "2a", 0, 0, 0.8031], ["P", "2a", 0, 0, 0.5308], ["O", "2a", 0, 0, 0.1409]], "relaxed_in": "r²SCAN", "starting_structure": "a calculated one from the Open Quantum Materials Database", "slab": {"atoms": 84, "thickness_A": 21.0, "surface_cell": {"a": 9.17, "b": 10.89, "gamma": 102.2}}}, "values": {"mean_surface_energy_J_per_m2": null, "ionisation_energy_eV": null, "electron_affinity_eV": null}, "ground_state": {"method": "r²SCAN", "program": "dft", "energy_above_hull_meV_per_atom": 7, "magnetic_order": "none"}, "notes_on_the_results": {"notes": ["As cut, the slab has an electric field inside, from a polar cut or from charge that passes between its sides, and it wasn't relaxed. Another termination of this face needn't have one. Such a field tilts a slab's levels, and makes its energy depend on its thickness. So its figures are unreliable, and none is given as a value.", "The cut breaks 11.3 Ca–Bi (3.20 to 3.34 Å), 6.1 Ca–P (3.05 to 3.28 Å) and 3.1 Ca–O (2.29 to 2.30 Å) bonds per nm², for the two new faces together."], "on_the_method": {"known_error": "None applies, since it gives no value."}}, "run_times": {"this_property": ["The learned potential PET-OMat, first guess at the structure, which DFT may not use (7 atoms): 7 s on 4 vCPUs (AMD EPYC).", "The learned potential PET-OMat, screening and relaxations of candidate slabs, 6 runs (at most 128 atoms): from 41 s (1 face) to 3.0 min (13 faces) on 16 vCPUs, summing to 7.0 min.", "r²SCAN single point, 15 runs: from 11 s (7 atoms, 75 k-points) to 4.2 min (7 atoms, 1,386 k-points) on 4 vCPUs (Intel Xeon), summing to 19 min.", "r²SCAN single point, 26 runs: from 17 s (42 atoms, 12 k-points, cell with vacuum) to 8.9 min (84 atoms, 30 k-points, cell with vacuum) on 16 vCPUs, summing to 56 min.", "r²SCAN relaxation in a fixed cell, 7 runs (cell with vacuum): from 27 s (28 atoms, 6 k-points, 5 steps) to 3.3 min (56 atoms, 24 k-points, 6 steps) on 16 vCPUs, summing to 8.1 min.", "r²SCAN single point with band energies, 2 runs (12 k-points, cell with vacuum): 39 s (42 atoms, bands at 20 k-points) and 6.7 min (84 atoms, bands at 14 k-points) on 16 vCPUs.", "r²SCAN single point with band energies, 2 runs (7 atoms, bands at 1 k-point): 8 s (75 k-points) and 18 s (147 k-points) on 4 vCPUs (Intel Xeon).", "HSE06 single point with band energies (7 atoms, 147 k-points, bands at 2 k-points): 16 s on 16 vCPUs (Intel Xeon).", "HSE06 single point, 3 runs (cell with vacuum): from 18 s (28 atoms, 4 k-points) to 3.8 min (56 atoms, 4 k-points) on 16 vCPUs, summing to 7.5 min.", "Together these used 24 vCPU-hours.", "These runs were for 10 cuts of its faces together."]}}